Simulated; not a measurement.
{"formula": "Sm", "space_group": "R-3m", "property": "relaxed structure and ground state", "method": {"name": "HSEsol", "program": "our DFT code", "in_general": "The crystal is relaxed with density functional theory in our DFT code, a plane-wave PAW code, using HSEsol, a hybrid of PBEsol with a quarter of exact exchange at short range, with spin. DFT starts from a learned potential's guess (PET-MAD or PET-OMat) where that lies near the starting structure, and from the starting structure too where the guess goes far. A few collinear magnetic orders are tried wherever a moment survives, and the relaxation keeps the starting symmetry unless such an order lowers it. All this is at 0 K, for perfectly ordered crystals, without zero-point energy, spin–orbit coupling, a Hubbard U or long-range dispersion forces. Here r²SCAN relaxes each crystal first and searches its magnetic orders. HSEsol then relaxes it again on a coarser k-mesh, and its energy is corrected to the usual mesh by the change that r²SCAN shows between the two. In HSE06, where we tested it, that leaves an error of about 2 meV per atom in an insulator, and up to 20 in a metal. Where both functionals give a crystal no moments and a gap of over 0.15 eV, and r²SCAN shows that the coarser mesh displaces its structure, that is corrected in the same way.", "caveats": ["Holding 4f in the core can leave false steps in formation energy against La and Lu, which keep it in the valence. We haven't measured them in HSEsol. A frozen 4f shell overstates the lanthanides' contraction. In our r²SCAN tests against measured cells, insulators' volumes were typically 2% too large with Pr or Nd and 1 to 2% too small with Dy to Tm, against 0.5% too large with Y, La or Lu.", "HSEsol keeps HSE06's screening length, which HSE06's authors chose partly by its agreement with 13 solids' measured band gaps.", "Our PAW files hold the 4f electrons of Sm in the core, as those of a trivalent ion, so its 4f moments and levels are left out unless a method treats that shell by name."]}, "notes": ["Sm is calculated as trivalent, with its 4f electrons held in the core, so their moment and levels are left out. Its PAW file is pslibrary's, regenerated by Quantum ESPRESSO 7.5's atomic code with an added f projector that was set by agreement with VASP.", "Holding 4f in the core can leave false steps in formation energy against La and Lu, which keep it in the valence. We haven't measured them in HSEsol. A frozen 4f shell overstates the lanthanides' contraction. In our r²SCAN tests against measured cells, insulators' volumes were typically 2% too large with Pr or Nd and 1 to 2% too small with Dy to Tm, against 0.5% too large with Y, La or Lu.", "HSEsol began from r²SCAN's result, and ran on a coarser k-mesh. Its energy is corrected to the usual mesh by the change that r²SCAN shows between the two, which in a metal leaves it uncertain by 5 to 20 meV per atom."], "values": {"volume_Å3_per_atom": 33.21, "density_g_per_cm3": 7.52, "formation_energy_eV_per_atom": -0.001, "band_gap_eV": 0.0, "magnetic_order_without_4f_moments": "antiferromagnetic", "net_spin_moment_without_4f_moments_μB_per_formula_unit": 0.0, "largest_atomic_spin_moment_without_4f_moments_μB": 0.14}, "structure": {"cell": {"a": 3.637, "c": 26.09}, "sites": [["Sm", "3a", 0, 0, 0], ["Sm", "6c", 0, 0, 0.2225]], "relaxed_in": "HSEsol", "starting_structure": "a measured one from the Crystallography Open Database", "before_relaxation": {"space_group": "R-3m", "cell": {"a": 3.621, "c": 26.249}, "sites": [["Sm", "3a", 0, 0, 0], ["Sm", "6c", 0, 0, 0.2222]]}}, "measured": ["Measured at an unlisted temperature: a = 3.621 Å and c = 26.249 Å (Daane et al., Acta Crystallographica, 1954; COD 9014498). The relaxed volume is 0.3% larger. In the measured cell, the relaxed fractional coordinates put every atom within 0.01 Å of its measured place."], "notes_on_the_results": {"notes": ["Relaxed Sm: space group R-3m, 3 atoms in the primitive cell, 33.21 Å³ per atom, 7.52 g/cm³", "Neighbours: Sm1 has 12 Sm (6 at 3.57 and 6 at 3.64 Å) [cuboctahedron]. Sm2 has 12 Sm (3 at 3.57, 3 at 3.59 and 6 at 3.64 Å) [anticuboctahedron].", "Formation energy: −0.001 eV per atom, from rhombohedral Sm (space group R-3m).", "Magnetism: antiferromagnetic, with no net moment. Spins are opposed in all of the Sm2–Sm2 pairs at 3.59 Å and in none at 3.64 Å. The spins form alternating (001) layers, 2.9 to 5.8 Å apart. The moments within atomic spheres, whose radii are about 0.4 of each atom's shortest bond and so grow with it, are Sm2 ±0.14 μB. Sm's 4f moment is left out, since its 4f electrons are held in the core. This order is the lowest that a search in r²SCAN found from six collinear starts. In r²SCAN itself, the best order with opposed spins lies 21 meV per magnetic atom below parallel spins.", "r²SCAN had relaxed the crystal to 34.46 Å³ per atom.", "Band gap (HSEsol): none, so it is a metal."]}, "run_times": {"this_calculation": ["Our DFT code, r²SCAN single point, 12 runs: from 4 s (3 atoms, 432 k-points) to 87 s (3 atoms, 2,700 k-points, spin-polarised) on 4 vCPUs, summing to 4.4 min.", "Our DFT code, r²SCAN relaxation, 3 runs (3 atoms, 432 k-points, spin-polarised): from 22 s to 68 s (both of those: 5 steps) on 4 vCPUs, summing to 1.9 min.", "Our DFT code, r²SCAN relaxation, 2 runs (3 atoms, 2,700 k-points, 4 steps): 8 s and 57 s (spin-polarised) on 16 vCPUs.", "Our DFT code, HSEsol single point, 2 runs (3 atoms, 432 k-points): 55 s and 5.0 min (spin-polarised) on 16 vCPUs.", "Our DFT code, HSEsol relaxation, 2 runs (3 atoms, 432 k-points): 5.0 min (3 steps) and 18 min (spin-polarised, 4 steps) on 16 vCPUs.", "Together these used 8.3 vCPU-hours."]}}